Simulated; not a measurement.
{"formula": "Ba3Sn4Bi4", "space_group": "Immm", "property": "Bader charges", "method": {"name": "r²SCAN+rVV10, with Bader's analysis of the density", "program": "our DFT code", "known_error": "In our tests on over 100 crystals, our DFT code's and VASP's mean charges of an element differed by 0.01 e in the median, and by about 0.3 e at most, in perchlorates, where our DFT code's match a calculation with all the electrons."}, "notes": ["Sites are numbered by element in the order of the structure's list, and are given only where an element's atoms differ by 0.05 e or more.", "A Bader charge is not an oxidation state: in a salt it's usually smaller, and in an alloy it also counts how the atoms share the space.", "Our own script averages the atoms' charges, and gives any maximum of the density on a bond between two like atoms of a non-metal or metalloid to those atoms.", "Electrons between the atoms, as in an electride, count as an atom's unless the density has a maximum there.", "The values leave out spin–orbit coupling."], "values": {"mean_charges_e": {"Ba": 1.3, "Sn": -0.3, "Bi": -0.67}, "charges_of_unlike_sites_e": {"Ba1": 1.27, "Ba2": 1.32, "Bi1": -0.86, "Bi2": -0.49}, "mean_basin_volumes_Å3": {"Ba": 31.2, "Sn": 34.7, "Bi": 41.7}}, "structure": {"cell": {"a": 5.15, "b": 8.695, "c": 17.829}, "sites": [["Ba", "2a", 0, 0, 0], ["Ba", "4j", 0.5, 0, 0.364], ["Sn", "8l", 0, 0.3285, 0.3459], ["Bi", "4h", 0, 0.196, 0.5], ["Bi", "4i", 0, 0, 0.2063]], "relaxed_in": "r²SCAN+rVV10", "starting_structure": "a calculated one from the Alexandria database"}, "ground_state": {"method": "r²SCAN+rVV10", "program": "our DFT code", "energy_above_hull_meV_per_atom": 81, "magnetic_order": "none"}, "run_times": {"this_property": ["Our DFT code, r²SCAN+rVV10 single point with Bader charges (11 atoms, 240 k-points): 23 s on 16 vCPUs (AMD EPYC)."]}}